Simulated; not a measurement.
{"formula": "Ga4GeSb2Te", "space_group": "I-42m", "property": "Seebeck coefficient against doping and temperature", "of": {"carriers": "holes"}, "method": {"name": "Boltzmann equation at a constant relaxation time, on HSE06's bands with spin–orbit coupling, as our own script fitted them to its levels and r²SCAN's", "program": "The DFT code and BoltzTraP2 26.3.1", "known_error": "In our tests on 16 doped crystals with gaps under 1 eV in r²SCAN, it missed 66 measured coefficients by 20 μV/K in the median, and nine in ten by under 70."}, "notes": ["BoltzTraP2 interpolated the bands from 229 k-points that symmetry leaves distinct, and misses further points near the edges by about 1 meV.", "Each mass is that of one parabolic band with as many holes and the same conductivity or Seebeck coefficient. Those are of the holes alone, and count the undoped crystal's own among them.", "The values without an axis are for grains of all orientations side by side.", "While one sign of carrier conducts, the coefficient depends on how the relaxation time changes with energy, and not on its length. The second set of values has scattering in proportion to the density of states, which in doped crystals missed measurements by more, nearly always falling short, and sometimes had the wrong sign.", "Doping only moves the Fermi level in the static crystal's bands, which is crude at 10²¹ per cm³. Phonon drag and polarons are left out, and whether the crystal can be so doped or so heated isn't calculated.", "The remaining notes are on the crystal's structure and ground state.", "The ground state's two gaps alone don't show whether spin–orbit coupling has inverted the bands.", "Without spin–orbit coupling, a narrow gap in r²SCAN+rVV10 of a compound of Sb, Te, Hg or Tl can be too wide as well as too narrow.", "With spin–orbit coupling a gap in r²SCAN+rVV10 is usually too narrow, unless the bands are inverted, so it needn't be nearer the real one than the gap without."], "caution": "Some of these results are doubtful; see the notes after them.", "structure": {"cell": {"a": 6.022, "c": 12.047}, "sites": [["Ga", "8i", 0.228, 0.228, 0.1223], ["Ge", "2a", 0, 0, 0], ["Sb", "4d", 0, 0.5, 0.25], ["Te", "2b", 0, 0, 0.5]], "relaxed_in": "r²SCAN+rVV10", "starting_structure": "a calculated one, made by putting other elements into a structure from the Materials Project or the Crystallography Open Database and relaxing it with the learned potential PET-OMat"}, "values": {"net_doping_per_cm3": [1e+18, 1e+19, 1e+20, 1e+21], "seebeck_coefficient_microvolt_per_K": {"300 K": [371, 200, 76, null], "600 K": [495, 304, 140, null], "900 K": [406, 369, 193, 79]}, "seebeck_coefficient_with_scattering_by_density_of_states_microvolt_per_K": {"300 K": [245, 107, 39, null], "600 K": [388, 207, 78, null], "900 K": [246, 272, 116, 29]}, "seebeck_coefficient_by_axis_microvolt_per_K": {"a": {"300 K": [364, 197, 77, null], "600 K": [494, 303, 141, null], "900 K": [399, 369, 194, 80]}, "c": {"300 K": [386, 205, 75, null], "600 K": [498, 305, 139, null], "900 K": [422, 368, 191, 77]}}, "conductivity_over_relaxation_time_1e18_per_ohm_m_s": {"300 K": [0.092, 0.85, 7.5, null], "600 K": [0.08, 0.78, 7.2, null], "900 K": [0.089, 0.73, 6.9, 58]}, "conductivity_over_relaxation_time_by_axis_1e18_per_ohm_m_s": {"a": {"300 K": [0.095, 0.86, 7.5, null], "600 K": [0.08, 0.79, 7.3, null], "900 K": [0.09, 0.74, 7.0, 60]}, "c": {"300 K": [0.085, 0.84, 7.4, null], "600 K": [0.078, 0.77, 7.2, null], "900 K": [0.086, 0.72, 6.8, 55]}}, "undoped_seebeck_coefficient_microvolt_per_K": {"600 K": -287, "900 K": -210}, "undoped_seebeck_coefficient_with_scattering_by_density_of_states_microvolt_per_K": {"600 K": -410, "900 K": -302}, "undoped_seebeck_coefficient_by_axis_microvolt_per_K": {"a": {"600 K": -303, "900 K": -227}, "c": {"600 K": -251, "900 K": -170}}, "undoped_conductivity_over_relaxation_time_1e18_per_ohm_m_s": {"600 K": 0.0028, "900 K": 0.062}, "undoped_conductivity_over_relaxation_time_by_axis_1e18_per_ohm_m_s": {"a": {"600 K": 0.0029, "900 K": 0.065}, "c": {"600 K": 0.0026, "900 K": 0.056}}, "undoped_carriers_of_each_sign_per_cm3": {"600 K": 1.1e+16, "900 K": 2.7e+17}, "fermi_level_below_the_valence_band_top_eV": {"300 K": [-0.03, 0.04, 0.17, null], "600 K": [-0.15, -0.02, 0.15, null], "900 K": [-0.28, -0.1, 0.11, 0.5]}, "conductivity_mass_in_electron_masses": {"300 K": [0.31, 0.33, 0.38, null], "600 K": [0.35, 0.36, 0.39, null], "900 K": [0.38, 0.39, 0.41, 0.48]}, "seebeck_mass_in_electron_masses": {"300 K": [0.39, 0.45, 0.57, null], "600 K": [0.51, 0.52, 0.6, null], "900 K": [0.59, 0.59, 0.65, 0.92]}, "highest_power_factor_over_relaxation_time_1e10_W_per_m_K2_s": {"300 K": 4.7, "600 K": 17, "900 K": 36}, "doping_at_that_power_factor_per_cm3": {"300 K": 9e+20, "600 K": 9e+20, "900 K": 1e+21}, "seebeck_coefficient_at_that_power_factor_microvolt_per_K": {"300 K": 29, "600 K": 56, "900 K": 79}, "with_a_coefficient_of_at_least_100_microvolt_per_K": {"highest_power_factor_over_relaxation_time_1e10_W_per_m_K2_s": {"300 K": 4.4, "600 K": 15, "900 K": 35}, "doping_at_that_power_factor_per_cm3": {"300 K": 6e+19, "600 K": 2e+20, "900 K": 6e+20}, "seebeck_coefficient_at_that_power_factor_microvolt_per_K": {"300 K": 101, "600 K": 102, "900 K": 101}}, "gap_of_these_bands_eV": 0.74}, "ground_state": {"method": "r²SCAN+rVV10", "program": "dft", "energy_above_hull_meV_per_atom": 5, "magnetic_order": "none"}, "notes_on_the_results": {"notes": ["The bands are r²SCAN's, corrected by a fit to HSE06's own levels at 54 k-points. Near the edges the fit misses a point that is left out of it by about 2 meV, on average.", "The bands have a gap of 0.74 eV, against a gap of 0.38 eV in r²SCAN with spin–orbit coupling. HSE06 was made self-consistent on a thin k-mesh, which can widen a narrow gap by about 0.05 eV.", "Within 0.3 eV of their top, the valence bands have maxima at Γ (one valley) and at Γ (one valley, 0.05 eV lower).", "The undoped crystal's own electrons and holes change the coefficient by 10 μV/K or more up to 10¹⁸ per cm³ at 900 K, and the second set's often at heavier doping and lower temperature too. Those values hang on the gap, and on giving electrons and holes the same relaxation time.", "The undoped values hang on the gap, and the coefficient above all on the assumption that electrons and holes have the same relaxation time. At 600 K they hold only for a perfect crystal, since a real one's defects can outnumber so few carriers. At 300 K the gap is too wide for the sums to give them.", "A null Seebeck coefficient at one doping is where the Fermi level would lie over 0.5 eV beyond the gap, which wasn't calculated.", "The highest power factor is sought among the dopings of 10¹⁷ to 10²¹ per cm³ that give the coefficient the carriers' own sign, and leave the Fermi level within 0.5 eV of the gap. At 300, 600 and 900 K it is still rising at one of those limits. At 300, 600 and 900 K its coefficient is under 100 μV/K in size, so the carriers' own conduction of heat would leave a poor thermoelectric."]}, "run_times": {"this_property": ["r²SCAN single point, 2 runs (8 atoms): 8 s (75 k-points) and 9 s (200 k-points) on 4 vCPUs (Intel Xeon).", "r²SCAN single point with band energies, 2 runs (8 atoms, 5×5×5 k-mesh): 10 s (bands at 7 k-points) and 20 s (bands at 70 k-points) on 4 vCPUs (Intel Xeon).", "r²SCAN+SOC single point with band energies, 7 runs (8 atoms, 5×5×5 k-mesh): from 10 s (bands at 4 k-points) to 43 s (bands at 98 k-points) on 16 vCPUs, summing to 2.8 min.", "Gaussian-process model of a hybrid's correction to the bands, 4 runs: 1 s each on 4 vCPUs, summing to 4 s.", "HSE06+SOC single point with band energies, 3 runs (8 atoms, 16 k-points, light settings): from 3.6 min to 5.3 min (both of those: bands at 15 k-points) on 16 vCPUs, summing to 14 min.", "BoltzTraP2, band interpolation and Boltzmann transport (8 atoms, 16 bands, 229 irreducible k-points): 9 s on 4 vCPUs (AMD EPYC).", "BoltzTraP2, band interpolation and search for valleys (8 atoms, 16 bands, 229 irreducible k-points): 8 s on 4 vCPUs (AMD EPYC).", "Together these used 4.4 vCPU-hours."]}}